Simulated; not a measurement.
{"formula": "Mg2Mo3O8", "space_group": "P6_3mc", "property": "second-order optical susceptibility", "method": {"name": "r²SCAN perturbation theory to third order, for the electrons at low frequency with the ions held, on the structure from r²SCAN+U (U = 2.7 eV on Mo)", "program": "The DFT code, with our own scripts for the figures over directions", "known_error": "In our tests on 17 crystals with gaps over 1.5 eV in r²SCAN, a main entry was typically 15% from the one measured with infrared light and at worst 3 times it, in NaNO₂, and small entries were far rougher."}, "notes": ["The response has local fields but no excitons, and keeps r²SCAN's own gap, which is about 2.0 eV on its k-mesh, though a mesh can miss the band edges.", "d is half of χ⁽²⁾, in Voigt's notation with x along a and z along c. Symmetry, and Kleinman's at low frequency, gives the entries that aren't listed, and all change sign in the inverted crystal.", "A powder's d is Kurtz and Perry's root mean square over orientations, which ignores phase matching. The largest d is a size, without its sign.", "The remaining notes are on the crystal's structure and ground state.", "In our tests on oxides, the gap in r²SCAN with a U missed measured ones by 0.5 eV on average, and was about as often too wide as too narrow.", "A U works against bonds between atoms of Mo or W, and favours moments in their place: in our tests with r²SCAN, it removed the pairs of MoO₂'s measured structure, and took the real La₂Mo₂O₇ from 9 to 67 meV per atom above the hull. This crystal has such bonds, so its energy above the hull is probably too high."], "values": {"powder_d_pm_per_V": 6.95, "largest_d_with_pump_and_harmonic_polarised_alike_pm_per_V": 8.26, "light_polarised_for_that_d": "along c", "d_pm_per_V": {"d33": 8.26, "d31": -7.27}, "refractive_indices_for_light_polarised": {"across c": 2.545, "along c": 1.917}, "miller_ratio_pm_per_V": 0.074}, "structure": {"cell": {"a": 5.764, "c": 9.909}, "sites": [["Mg", "2b", "1/3", "2/3", 0], ["Mg", "2b", "1/3", "2/3", 0.4347], ["Mo", "6c", 0.1456, 0.8544, 0.6964], ["O", "2a", 0, 0, 0.0532], ["O", "2b", "1/3", "2/3", 0.8021], ["O", "6c", 0.1678, 0.8322, 0.3129], ["O", "6c", 0.4873, 0.5127, 0.5801]], "relaxed_in": "r²SCAN+U (U = 2.7 eV on Mo)", "starting_structure": "a measured one from the Crystallography Open Database"}, "ground_state": {"method": "r²SCAN+U", "program": "dft", "energy_above_hull_meV_per_atom": 68, "magnetic_order": "none"}, "notes_on_the_results": {"notes": ["Miller's ratio is the powder's d over the cube of the mean linear susceptibility. The run bounds its own numerical error at 0.08 pm/V in an entry of d.", "The third order and the refractive indices are calculated without the U, so their gap is usually narrower than the ground state's, and the electrons' response may be too large. With the U the electrons' mean linear susceptibility is 4.53, against 4.54 without it, which by Miller's rule would multiply χ⁽²⁾ by about 0.99. The tests that give the known error had no crystal that needs a U."]}, "run_times": {"this_property": ["r²SCAN DFPT Raman tensors and χ⁽²⁾ with their ground state (26 atoms, 48 k-points, 144-point k-mesh for the field's response in a reduced basis): 27 min on 16 vCPUs (AMD EPYC)."]}}